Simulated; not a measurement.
{"material": "amorphous Hf₀.₈Sr₀.₂O₁.₅₄N₀.₁₇ on GaN", "family": "amorphous insulators on GaN and silicon carbide", "design": {"channel": "GaN", "host": "Hf", "guest": "Sr", "share": 0.2, "nitrogen": 0.1}, "what": "one cell of amorphous Hf₀.₈Sr₀.₂O₁.₅₄N₀.₁₇", "formula": "Hf28Sr7N6O54", "method": "Quenched from the melt with the learned potential PET-MAD, which also gave the vibrations, and relaxed with its cell in r²SCAN (our DFT code). The gap with vibrations is from one snapshot, so its difference from the gap at rest is noisy. A gap is at Γ. It passes over one filled level for every 20 anions, and up to as many empty ones that are spread over fewer than ten atoms. The optical permittivity is from r²SCAN in VASP.", "check_against_measurements": {"summary": "Barriers for holes were compared with 18 photoemission values from three groups, mostly of simple oxides on GaN. A change of insulator within one group's values was 0.63 eV off, against 1.03 eV for predicting no change, but among the metal oxides alone it was hardly better than predicting no change. Barriers for electrons failed the same check (1.6 eV off, no better than no change), and oxynitrides, the interface's own dipole and the other properties are unchecked.", "properties": {"barrier for holes": {"bar": "missed, with an error in a change of 0.63 eV, where 0.5 was allowed and predicting no change gives 1.03", "least_change_taken_as_resolved": "0.65 eV"}}, "failed": {"barrier for electrons": "an error in a change of 1.63 eV, against a bar of 0.50 and 1.60 for predicting no change"}}, "known_limit": "Against 12 measured cases on GaN and SiC, ten of this method's conduction edges were within about 0.8 eV, as often high as low. MgO's was about 3 eV too low, and that of an oxide of Al and Ti 1.5 eV too high. So a change in the barrier for electrons between insulators was no better than predicting none.", "caveats": ["By our own rule, a cell is partly crystallised if its cations' strongest Bragg peak is over half a perfect crystal's. Glassy ones have 0.15 to 0.4 of it, and some lie between.", "The hybrid's gaps of these glasses can miss those of real films by about 2 eV either way. Silica's is 9.9 eV against a measured 8.9 (Afanas'ev and Stesmans, 2000), and MgO's barriers on GaN are 2.3 eV for holes and 0.1 for electrons, against a measured 1.2 and 2.8 (Supardan and colleagues, 2019)."], "quench_ps": 14.1, "partly_crystallised": false, "density_g_cm3": 8.402, "optical_permittivity_zz": 4.254, "gap_ev": {"r2scan": 3.832, "hse06": 4.744, "dielectric_dependent_pbe0": 5.363, "dielectric_dependent_pbe0_with_vibrations": 5.158}, "cations": {"Hf": {"anions_around": 6.071, "median_bond_angstrom": 2.106}, "Sr": {"anions_around": 7.286, "median_bond_angstrom": 2.583}}, "largest_force_left_ev_angstrom": 0.024, "structure_from_learned_potential": {"lattice_angstrom": [[10.905, 0.0, 0.0], [0.0, 10.905, 0.0], [0.0, 0.0, 10.905]], "sites_fractional": [["O", 0.9052, 0.1613, 0.4457], ["O", 0.782, 0.8539, 0.1455], ["O", 0.1581, 0.5856, 0.011], ["Hf", 0.4833, 0.789, 0.8701], ["Hf", 0.7344, 0.097, 0.8278], ["O", 0.8403, 0.2443, 0.867], ["Sr", 0.0032, 0.6044, 0.6121], ["O", 0.0705, 0.8178, 0.0545], ["Hf", 0.4377, 0.5005, 0.7323], ["Hf", 0.7712, 0.1798, 0.3212], ["Hf", 0.7864, 0.4141, 0.7731], ["Hf", 0.6618, 0.9888, 0.0795], ["O", 0.7441, 0.9046, 0.3783], ["O", 0.0857, 0.1757, 0.642], ["Hf", 0.8379, 0.2871, 0.053], ["Sr", 0.4556, 0.2398, 0.8766], ["Sr", 0.4627, 0.2687, 0.2214], ["O", 0.7741, 0.8091, 0.6012], ["O", 0.2683, 0.3079, 0.0537], ["O", 0.7851, 0.5828, 0.696], ["N", 0.5132, 0.6739, 0.686], ["Hf", 0.1076, 0.8496, 0.4154], ["Hf", 0.8439, 0.763, 0.2937], ["O", 0.8401, 0.0281, 0.7021], ["O", 0.6101, 0.551, 0.1964], ["Hf", 0.2579, 0.5062, 0.454], ["O", 0.2834, 0.1286, 0.2393], ["O", 0.6006, 0.4286, 0.8199], ["O", 0.0218, 0.955, 0.5423], ["O", 0.4402, 0.5932, 0.9105], ["N", 0.7927, 0.4649, 0.9701], ["Hf", 0.1403, 0.7641, 0.9], ["Hf", 0.1602, 0.0045, 0.6684], ["Hf", 0.9824, 0.432, 0.2741], ["Sr", 0.8098, 0.7978, 0.8194], ["O", 0.6381, 0.158, 0.9923], ["Hf", 0.1489, 0.2158, 0.1535], ["O", 0.8863, 0.4512, 0.4363], ["O", 0.9827, 0.9031, 0.2713], ["Sr", 0.1175, 0.2835, 0.8392], ["Hf", 0.8377, 0.9718, 0.5349], ["Hf", 0.1482, 0.6707, 0.182], ["Hf", 0.5711, 0.9748, 0.3919], ["O", 0.0857, 0.8949, 0.7909], ["O", 0.5813, 0.1514, 0.7166], ["O", 0.3423, 0.6146, 0.1618], ["O", 0.2193, 0.8096, 0.2706], ["O", 0.629, 0.4767, 0.5237], ["O", 0.4157, 0.6373, 0.4235], ["N", 0.804, 0.3513, 0.2314], ["O", 0.1201, 0.4028, 0.5219], ["O", 0.7711, 0.2983, 0.626], ["O", 0.4449, 0.3434, 0.636], ["Hf", 0.3239, 0.4832, 0.0114], ["Hf", 0.9657, 0.2984, 0.5607], ["O", 0.3098, 0.7937, 0.953], ["O", 0.0779, 0.2804, 0.3075], ["Hf", 0.4622, 0.0084, 0.6631], ["O", 0.3032, 0.4145, 0.8406], ["N", 0.949, 0.6137, 0.1785], ["O", 0.5032, 0.8701, 0.5289], ["O", 0.7032, 0.6608, 0.384], ["O", 0.5833, 0.9282, 0.7822], ["O", 0.6918, 0.0947, 0.486], ["O", 0.2537, 0.9415, 0.5207], ["O", 0.9931, 0.6523, 0.8539], ["O", 0.9686, 0.4027, 0.7206], ["O", 0.8509, 0.1193, 0.1611], ["O", 0.0855, 0.0814, 0.0494], ["O", 0.512, 0.9174, 0.0129], ["O", 0.3122, 0.0997, 0.7349], ["O", 0.9631, 0.7333, 0.4304], ["O", 0.6396, 0.7054, 0.9425], ["O", 0.5003, 0.8522, 0.2636], ["Hf", 0.9615, 0.5412, 0.0069], ["Hf", 0.3612, 0.7485, 0.5776], ["O", 0.144, 0.5374, 0.306], ["O", 0.4678, 0.1117, 0.495], ["N", 0.0084, 0.3629, 0.0697], ["Hf", 0.6156, 0.5313, 0.9927], ["O", 0.4879, 0.4027, 0.0467], ["Hf", 0.4836, 0.6724, 0.2634], ["Hf", 0.665, 0.6592, 0.5798], ["Sr", 0.3202, 0.9391, 0.1257], ["Hf", 0.5927, 0.2679, 0.5608], ["N", 0.8123, 0.9818, 0.9546], ["O", 0.3514, 0.3786, 0.3777], ["O", 0.6133, 0.085, 0.2407], ["O", 0.3486, 0.8585, 0.7274], ["Hf", 0.7074, 0.4704, 0.3547], ["O", 0.2983, 0.5687, 0.6324], ["O", 0.187, 0.7065, 0.5044], ["Sr", 0.2584, 0.1991, 0.4612], ["Hf", 0.9441, 0.9635, 0.0911], ["O", 0.626, 0.2982, 0.3751]]}, "structure_after_r2scan": {"lattice_angstrom": [[10.744, 0.048, -0.188], [0.048, 10.766, 0.023], [-0.188, 0.023, 11.21]], "sites_fractional": [["O", 0.9067, 0.1667, 0.4491], ["O", 0.7769, 0.8573, 0.1454], ["O", 0.157, 0.585, 0.015], ["Hf", 0.4797, 0.7935, 0.8681], ["Hf", 0.7458, 0.1016, 0.8255], ["O", 0.8575, 0.2451, 0.8694], ["Sr", 0.9992, 0.6121, 0.6125], ["O", 0.0767, 0.8196, 0.0579], ["Hf", 0.4331, 0.5006, 0.7376], ["Hf", 0.7731, 0.1743, 0.3208], ["Hf", 0.7885, 0.4185, 0.7776], ["Hf", 0.6632, 0.9968, 0.0772], ["O", 0.7472, 0.9135, 0.3748], ["O", 0.0822, 0.1724, 0.6504], ["Hf", 0.8306, 0.284, 0.0554], ["Sr", 0.4576, 0.2342, 0.876], ["Sr", 0.4606, 0.2762, 0.2228], ["O", 0.7756, 0.8036, 0.5954], ["O", 0.2689, 0.3079, 0.0547], ["O", 0.779, 0.5826, 0.693], ["N", 0.5127, 0.6723, 0.6873], ["Hf", 0.1067, 0.8506, 0.413], ["Hf", 0.8402, 0.7644, 0.2915], ["O", 0.8402, 0.0204, 0.7041], ["O", 0.6105, 0.5482, 0.1927], ["Hf", 0.26, 0.5019, 0.4595], ["O", 0.2886, 0.1266, 0.2374], ["O", 0.601, 0.4295, 0.8229], ["O", 0.0246, 0.9551, 0.5407], ["O", 0.4362, 0.5959, 0.9094], ["N", 0.7913, 0.4623, 0.9719], ["Hf", 0.1337, 0.7619, 0.9051], ["Hf", 0.1655, 0.9983, 0.6683], ["Hf", 0.9851, 0.4281, 0.2768], ["Sr", 0.7982, 0.7968, 0.8135], ["O", 0.6555, 0.1711, 0.9908], ["Hf", 0.1492, 0.2166, 0.1505], ["O", 0.8861, 0.4546, 0.4327], ["O", 0.9832, 0.9002, 0.2686], ["Sr", 0.1071, 0.277, 0.8472], ["Hf", 0.8375, 0.968, 0.538], ["Hf", 0.1568, 0.6671, 0.1863], ["Hf", 0.5674, 0.9781, 0.3904], ["O", 0.0881, 0.8868, 0.784], ["O", 0.5859, 0.1538, 0.7152], ["O", 0.348, 0.6122, 0.1632], ["O", 0.2217, 0.8091, 0.2745], ["O", 0.631, 0.4764, 0.515], ["O", 0.4172, 0.6371, 0.4274], ["N", 0.8029, 0.3463, 0.2316], ["O", 0.1183, 0.3975, 0.5182], ["O", 0.7703, 0.2998, 0.634], ["O", 0.4473, 0.3499, 0.6354], ["Hf", 0.3244, 0.4829, 0.0076], ["Hf", 0.9647, 0.2994, 0.5686], ["O", 0.3085, 0.7976, 0.947], ["O", 0.0825, 0.2728, 0.3033], ["Hf", 0.4677, 0.0102, 0.6584], ["O", 0.3002, 0.4108, 0.8424], ["N", 0.9484, 0.6145, 0.1831], ["O", 0.5085, 0.8673, 0.5258], ["O", 0.6876, 0.6659, 0.3756], ["O", 0.5853, 0.9262, 0.7801], ["O", 0.6914, 0.0932, 0.4896], ["O", 0.2559, 0.9413, 0.5187], ["O", 0.9822, 0.6522, 0.8632], ["O", 0.9715, 0.4087, 0.7207], ["O", 0.8478, 0.1137, 0.1629], ["O", 0.0845, 0.0808, 0.0492], ["O", 0.508, 0.9356, 0.0036], ["O", 0.3189, 0.0999, 0.7299], ["O", 0.9567, 0.7387, 0.4311], ["O", 0.6376, 0.7096, 0.9446], ["O", 0.4988, 0.8523, 0.2626], ["Hf", 0.9586, 0.5428, 0.0162], ["Hf", 0.3598, 0.7491, 0.5755], ["O", 0.1502, 0.5341, 0.3084], ["O", 0.4671, 0.114, 0.494], ["N", 0.0075, 0.3635, 0.0795], ["Hf", 0.6151, 0.5331, 0.9953], ["O", 0.4904, 0.3997, 0.0425], ["Hf", 0.4908, 0.6715, 0.2733], ["Hf", 0.6556, 0.6584, 0.5739], ["Sr", 0.3198, 0.9365, 0.1241], ["Hf", 0.5922, 0.2719, 0.5579], ["N", 0.8128, 0.98, 0.9542], ["O", 0.3545, 0.373, 0.3852], ["O", 0.6087, 0.0866, 0.2389], ["O", 0.3476, 0.8614, 0.7206], ["Hf", 0.7093, 0.4679, 0.3517], ["O", 0.2927, 0.5704, 0.6337], ["O", 0.1854, 0.7037, 0.4977], ["Sr", 0.2498, 0.1911, 0.4518], ["Hf", 0.9449, 0.9608, 0.0916], ["O", 0.6312, 0.2956, 0.3767]]}, "run_times": ["r²SCAN and HSE06 on the channel's crystal in our DFT code (4 atoms): 11 s on 16 vCPUs (Intel Xeon).", "melt, quench and vibrations of the glass with PET-MAD, 6 runs (95 atoms): 1,537 to 1,838 s each on 4 vCPUs (AMD EPYC).", "r²SCAN relaxation of the glass in our DFT code, 6 runs (95 atoms): 210 to 334 s each on 16 vCPUs (AMD EPYC).", "levels of the glass in our DFT code, once with HSE06 and twice with dielectric-dependent PBE0, 6 runs (95 atoms): 499 to 830 s each on 16 vCPUs (AMD EPYC, Intel Xeon).", "melt and quench of the insulator on the channel with PET-MAD, 10 runs (285 atoms): 581 to 1,818 s each on 16 vCPUs (AMD EPYC, Intel Xeon).", "r²SCAN relaxation of the stack in our DFT code, 10 runs (375 atoms): 458 to 1,048 s each on 16 vCPUs (AMD EPYC)."]}